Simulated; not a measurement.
{"formula": "Ag2SnTe2", "space_group": "C2/c", "property": "refractive index and optical absorption", "method": {"name": "r²SCAN+rVV10 by independent particles, moved to HSE06's gap, without excitons, local fields, phonons or spin–orbit coupling", "program": "dft", "known_error": "In our tests on 54 crystals with direct gaps over 1.2 eV, it missed the refractive index measured below the gap by 3% on average, while Abbe numbers were about a quarter too high, and absorption near the edge was often only half the measured."}, "notes": ["If p, d or f levels of Te form a band edge, spin–orbit coupling mixes them, which can brighten a weak or forbidden transition, though not one that parity forbids, and can shrink the spread between polarisations.", "The onsets share the error of HSE06's gap. In our tests on 80 compounds of Cu or Ag, HSE06 missed the measured gap by 0.35 eV on average, and was usually too narrow.", "Coordinates of k are in the reciprocal axes of the conventional cell.", "The remaining notes are on the crystal's structure and ground state.", "r²SCAN+rVV10 puts Cu's and Ag's filled d levels too high, so such a compound's gap is typically 0.6 to 1.1 eV too narrow, and can close."], "values": {"refractive_index_at_long_wavelengths": 4.39, "electronic_permittivity": 19.3, "refractive_index_at_589_nm": 4.48, "refractive_index_at_589_nm_by_polarisation": {"at 18° from c": 2.99, "at 59° from a": 4.77, "along b": 5.51}, "birefringence_at_long_wavelengths": 0.898, "birefringence_at_589_nm": 2.514, "abbe_number": null, "onset_of_direct_absorption_at_1_per_μm_eV": 1.02, "onset_above_band_gap_eV": 0.43, "onset_of_direct_absorption_at_10_per_μm_eV": 1.24, "direct_absorption_at_589_nm_per_μm": 65, "efficiency_of_an_ideal_solar_cell_0.5_μm_thick_by_direct_absorption_percent": 14.0}, "structure": {"cell": {"a": 8.998, "b": 13.296, "c": 6.329, "beta": 131.1}, "sites": [["Ag", "8f", 0.1679, 0.037, 0.0572], ["Sn", "4e", 0, 0.3907, 0.25], ["Te", "4e", 0, 0.1448, 0.25], ["Te", "4e", 0, 0.6374, 0.25]], "relaxed_in": "r²SCAN+rVV10", "starting_structure": "a calculated one from the Alexandria database"}, "ground_state": {"method": "r²SCAN+rVV10", "program": "dft", "energy_above_hull_meV_per_atom": 102, "magnetic_order": "none"}, "notes_on_the_results": {"notes": ["Every transition is moved up by 0.19 eV, which makes the least direct gap 0.63 eV, as in HSE06. The band gap in HSE06 is 0.59 eV, and without phonons nothing is absorbed between the two.", "The transition across r²SCAN+rVV10's least direct gap, at a point near k = (0.15, 0, 0.42), is forbidden or nearly so: its Kane energy 2|p|²/m is under 0.01 eV. The first transition at that point whose mean Kane energy is 1 eV or more lies 0.51 eV higher.", "Direct absorption that is under 1 per μm, but can still matter in a thick piece, begins at the least direct gap of 0.63 eV.", "Some polarisation reaches 1 per μm at 0.97 eV, and at 1.33 eV all of them do, a spread of 0.37 eV. The first polarisation lies at 57° from c and the last along b, 90° apart.", "Up to 8 eV, the mean ε₂, smoothed by 0.1 eV, has a peak of 26 at 2.1 eV.", "Light of 589 nm lies above the direct gap, so the index there is the real part of a complex one, which we haven't tested and which can change fast with the wavelength. The mean index doesn't rise from 656 nm to 486, where it is 4.92 and 3.21, so it has no Abbe number.", "Sunlight (AM1.5G) offers 63.0 mA/cm² above the band gap of 0.59 eV, of which a film 500 nm thick on a mirror, with no reflection at its front, absorbs 48.9. With only the radiative loss of a perfect absorber with that gap, a film's efficiency would be 14.0%."]}, "run_times": {"this_property": ["HSE06 single point with band energies (10 atoms, 48 k-points, bands at 9 k-points): 32 s on 16 vCPUs (AMD EPYC).", "HSE06 single point (10 atoms, 48 k-points): 20 s on 16 vCPUs (AMD EPYC).", "r²SCAN+rVV10 single point with independent-particle optics (10 atoms, 128 k-points, 135 bands, k·p interpolation between the k-points): 89 s on 4 vCPUs (AMD EPYC).", "r²SCAN+rVV10 single point with independent-particle optics (10 atoms, 128 k-points, 1 k-point for the optics, 14 empty bands): 51 s on 4 vCPUs (AMD EPYC).", "Together these used 23 vCPU-minutes."]}}